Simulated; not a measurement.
{"formula": "Ba3WO5Cl2", "space_group": "Cmcm", "property": "Bader charges", "method": {"name": "r²SCAN, with Bader's analysis of the density", "program": "our DFT code", "known_error": "In our tests on over 100 crystals, our DFT code's and VASP's mean charges of an element differed by 0.01 e in the median, and by about 0.3 e at most, in perchlorates, where our DFT code's match a calculation with all the electrons."}, "notes": ["Sites are numbered by element in the order of the structure's list, and are given only where an element's atoms differ by 0.05 e or more.", "A Bader charge is not an oxidation state: in a salt it's usually smaller, and in an alloy it also counts how the atoms share the space.", "Our own script averages the atoms' charges, and gives any maximum of the density on a bond between two like atoms of a non-metal or metalloid to those atoms.", "The values leave out spin–orbit coupling.", "The remaining notes are on the crystal's structure and ground state.", "In a wide-gap oxide of Ti, V, Nb, Ta, Mo or W, the gap in r²SCAN is typically 0 to 15% below the measured edge of absorption, by our tests."], "structure": {"cell": {"a": 5.816, "b": 13.822, "c": 11.526}, "sites": [["Ba", "4c", 0, 0.0933, 0.25], ["Ba", "8f", 0, 0.3478, 0.0428], ["W", "4c", 0, 0.7563, 0.25], ["O", "4c", 0, 0.8825, 0.25], ["O", "16h", 0.2229, 0.2792, 0.637], ["Cl", "4a", 0, 0, 0], ["Cl", "4c", 0, 0.5065, 0.25]], "relaxed_in": "r²SCAN", "starting_structure": "a calculated one from the Materials Project"}, "values": {"mean_charges_e": {"Ba": 1.62, "W": 2.99, "O": -1.24, "Cl": -0.83}, "charges_of_unlike_sites_e": {"O1": -1.06, "O2": -1.28}, "mean_basin_volumes_Å3": {"Ba": 25.7, "W": 10.0, "O": 15.8, "Cl": 32.7}}, "ground_state": {"method": "r²SCAN", "program": "our DFT code", "energy_above_hull_meV_per_atom": 0, "magnetic_order": "none"}, "run_times": {"this_property": ["Our DFT code, r²SCAN single point with Bader charges (22 atoms, 120 k-points): 13 s on 16 vCPUs (AMD EPYC)."]}}